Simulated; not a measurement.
{"formula": "Rb2MnF5", "space_group": "P4/mmm", "property": "effective masses", "method": {"name": "r²SCAN+U without spin–orbit coupling or phonons, as the bare bands' conductivity masses, averaged over each edge's carriers at 300 K", "program": "The DFT code and BoltzTraP2 26.3.1"}, "notes": ["A carrier's mass is the harmonic mean over directions.", "The distance to the next band is the least at one k-point, among the states within 0.1 eV of the edge.", "The moments are held in their order, which a real crystal may have lost at 300 K. Another order, even of nearly the same energy, can halve or double a heavy mass.", "Values are capped at 50 mₑ. A heavier mass is only rough, and the interpolation's noise can make it far too light.", "These masses can depend strongly on the U, and with the same U two codes differed by a quarter in one of our tests. Real carriers in such a crystal may hop as small polarons, which are left out.", "The remaining notes are on the crystal's structure and ground state.", "In our tests on five chlorides and bromides, the gap in r²SCAN with a U was up to 1.5 eV too narrow. We have tested no fluoride, whose gap may be several eV too narrow.", "r²SCAN+U can choose the wrong magnetic order, or give one to a crystal that really has none."], "caution": "Some of these results are doubtful; see the notes after them.", "structure": {"cell": {"a": 6.032, "c": 4.155}, "sites": [["Rb", "2e", 0, 0.5, 0.5], ["Mn", "1a", 0, 0, 0], ["F", "1b", 0, 0, 0.5], ["F", "4j", 0.2187, 0.2187, 0]], "relaxed_in": "r²SCAN+U (U = 1.7 eV on Mn)", "starting_structure": "a calculated one from the Materials Project"}, "values": {"electron_mass_mₑ": "over 50", "electron_masses_by_direction_mₑ": {"in the ab plane": "over 50", "along c": "over 50"}, "electron_density_of_states_mass_mₑ": 23, "effective_density_of_conduction_states_at_300_K_per_cm3": 2.8e+21, "distance_to_the_next_conduction_band_of_its_spin_eV": 1.89, "hole_mass_mₑ": 3.0, "hole_masses_by_direction_mₑ": {"in the ab plane": "over 50", "along c": 1.0}, "hole_density_of_states_mass_mₑ": 12, "effective_density_of_valence_states_at_300_K_per_cm3": 1.1e+21, "distance_to_the_next_valence_band_of_its_spin_eV": 1.57}, "ground_state": {"method": "r²SCAN+U", "program": "dft", "energy_above_hull_meV_per_atom": 0, "magnetic_order": "antiferromagnetic"}, "notes_on_the_results": {"notes": ["Electrons: 56 mₑ in the ab plane and 3700 along c, with a harmonic mean of 83. Their density-of-states mass, with all bands and valleys, is 23.0 mₑ. At the edge's own wavevector, the next band of its spin lies 1.93 eV higher. Among the states within 0.1 eV of the edge, that vertical distance falls to about 1.89 eV.", "Holes: 1300 mₑ in the ab plane and 1.01 along c, with a harmonic mean of 3.02. Their density-of-states mass, with all bands and valleys, is 12.4 mₑ. At the edge's own wavevector, the next band of its spin lies 1.70 eV lower. Among the states within 0.1 eV of the edge, that vertical distance falls to about 1.57 eV.", "The gap of these bands, 2.27 eV, is well under HSE06's, 4.10, but HSE06 can overstate the gaps of such compounds, so either may be the nearer.", "The magnetic cell is twice as large as the crystal's primitive cell. That folds the bands, so the next band can be the same one, brought from another wavevector."], "on_the_method": {"known_error": "We have no test on magnets or on bands as narrow as its electrons' and holes', whose masses depend strongly on the functional and the U, and whose real carriers often hop as small polarons."}}, "run_times": {"this_property": ["r²SCAN+U single point with band energies, 5 runs (16 atoms, 5×5×5 k-mesh, spin-polarised): from 7 s (bands at 27 k-points) to 31 s (bands at 320 k-points) on 16 vCPUs (AMD EPYC), summing to 2.1 min.", "BoltzTraP2, band interpolation and Boltzmann transport (16 atoms, 4 bands, 405 irreducible k-points): 3 s on 4 vCPUs (AMD EPYC).", "Together these used 34 vCPU-minutes."]}}